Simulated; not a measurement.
{"formula": "Sc2PdSi2", "space_group": "C2/m", "property": "relaxed structure and formation energy", "method": {"name": "r²SCAN", "program": "dft", "known_error": "On alloys and other crystals with few anions or none in our tests, it missed measured formation enthalpies by 0.05 eV per atom and volumes by 1.5% on average. Its competing phases and elements may have used any of our builds. Put on one zero, their energies agreed within 0.13 meV per atom in nine of ten, but about one magnetic run in fifty ended in another state."}, "notes": ["A learned potential took the relaxation's first steps, and DFT finished it. No distortion of lower symmetry was looked for, except any that an order of spins or orbitals brings, so the crystal may be unstable against one.", "The hull is built from a list of measured and predicted phases of these elements, in the same method. Most of those were relaxed by a learned potential and then loosely by DFT, which in a few left the potential's cell as it was.", "In our tests the cohesive energies of 22 transition metals missed by 0.4 eV per atom on average, and a compound carries its elements' errors in proportion.", "The states at the Fermi level are averaged over about 0.1 eV.", "A label such as Sc1 counts that element's sites, in the structure's order.", "The formation energy is relative to hcp Sc (ferromagnetic in r²SCAN, unlike the real metal; the moments lower that metal by about 40 meV per Sc atom), fcc Pd (ferromagnetic in r²SCAN, unlike the real metal; the moments lower that metal by about 10 meV per Pd atom) and diamond Si.", "r²SCAN can give a metal moments that are too large, or that the real one lacks, and can choose the wrong order."], "structure": {"cell": {"a": 10.097, "b": 4.057, "c": 9.551, "beta": 117.95}, "sites": [["Sc", "4i", 0.0033, 0, 0.1788], ["Sc", "4i", 0.1835, 0, 0.6026], ["Pd", "4i", 0.2781, 0, 0.1375], ["Si", "4i", 0.3681, 0, 0.9307], ["Si", "4i", 0.4773, 0, 0.615]], "relaxed_in": "r²SCAN", "before_relaxation": {"source": "a calculated one from the Alexandria database", "space_group": "C2/m", "cell": {"a": 10.116, "b": 4.077, "c": 9.543, "beta": 117.82}, "sites": [["Sc", "4i", 0.0037, 0, 0.1788], ["Sc", "4i", 0.1823, 0, 0.603], ["Pd", "4i", 0.2792, 0, 0.1383], ["Si", "4i", 0.3681, 0, 0.9283], ["Si", "4i", 0.4738, 0, 0.6139]]}}, "values": {"formation_energy_eV_per_atom": -0.954, "energy_above_hull_meV_per_atom": 13, "cohesive_energy_eV_per_atom": 5.25, "band_gap_eV": 0.0, "states_at_fermi_level_per_eV_per_atom": 0.41, "unenhanced_sommerfeld_coefficient_mJ_per_K2_per_mol_of_atoms": 0.97, "density_g_per_cm3": 4.85, "volume_Å3_per_atom": 17.28, "magnetic_order": "ferromagnetic", "kind_of_order_is_decided_in_this_method": true, "net_moment_μB_per_formula_unit": 0.54, "dimensions_of_bonding": 3, "is_polar": false, "nearest_neighbours_Å": {"Si–Si": 2.35, "Pd–Si": 2.41, "Sc–Si": 2.77}, "neighbours": {"Sc1": "6 Si (2 at 2.77, 2 at 2.86 and 2 at 2.93 Å), 4 Pd (2 at 2.93, 1 at 2.98 and 1 at 3.03 Å) and 5 Sc at 3.39 to 3.58 Å [1 more Si at 3.39 Å]", "Sc2": "6 Si at 2.80 to 2.95 Å, 2 Pd at 3.09 Å and 7 Sc at 3.28 to 3.58 Å", "Pd": "4 Si (2 at 2.41, 1 at 2.49 and 1 at 2.53 Å) and 6 Sc at 2.93 to 3.09 Å", "Si1": "1 Si at 2.35 Å, 3 Pd (2 at 2.41 and 1 at 2.53 Å) and 5 Sc (1 at 2.80, 2 at 2.86 and 2 at 2.93 Å)", "Si2": "1 Si at 2.45 Å, 1 Pd at 2.49 Å and 7 Sc at 2.77 to 2.95 Å"}, "shortest_distances_of_other_pairs_Å": {"Pd–Pd": 3.15}, "lowest_mixture_of_other_formulas": [{"formula": "Sc3PdSi3", "space_group": "Pnma", "share_of_atoms": 0.7, "formation_energy_eV_per_atom": -0.949, "structure_is_by_analogy": true}, {"formula": "ScPdSi", "space_group": "Pmmn", "share_of_atoms": 0.3, "formation_energy_eV_per_atom": -1.01, "structure_is_by_analogy": true}], "energy_above_that_mixture_meV_per_atom": 13}, "notes_on_the_results": {"notes": ["Another structure of this formula, one from OQMD in space group P4/mbm, lies 5 meV per atom above the crystal, which counts as a tie, and its volume is about 2% smaller."]}, "run_times": {"relaxation_and_ground_state": ["The learned potential PET-MAD, first guess at the structure, which DFT may not use (10 atoms): 14 s on 4 vCPUs (AMD EPYC).", "r²SCAN single point, 2 runs (10 atoms): 15 s (64 k-points, spin-polarised) and 15 s (240 k-points, light settings) on 4 vCPUs (AMD EPYC).", "r²SCAN single point, 20 runs (spin-polarised): from 9 s (10 atoms, 240 k-points, light settings) to 2.1 min (40 atoms, 80 k-points, light settings) on 16 vCPUs, summing to 11 min.", "r²SCAN relaxation, 2 runs (spin-polarised): 25 s (10 atoms, 240 k-points, 6 steps) and 74 s (20 atoms, 392 k-points, 4 steps) on 16 vCPUs (AMD EPYC).", "r²SCAN single point with band energies (10 atoms, 784 k-points, bands at 346 k-points, spin-polarised): 37 s on 16 vCPUs (AMD EPYC).", "Together these used 3.6 vCPU-hours."]}}